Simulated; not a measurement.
{"material": "amorphous SiO₂/largely crystalline HfO₂ with an oxide layer of 75% Sn and 25% Ca", "family": "dipole layers between amorphous silica and largely crystalline hafnia", "design": {"dopant": "Ca", "codopant": "Sn", "share": 75}, "added_cations_1e14_per_cm2": {"Ca": 1.81, "Sn": 5.44}, "method": "Learned potentials made this structure. NEP89 quenched the two films, and PET-MAD relaxed them, and then, with every mass set to 25 u, melted the middle of the stack at 5000 K, held it at 3200 K for 4.5 ps, cooled it to 1400 K in 9 ps and then to 100 K, and relaxed it. r²SCAN at 500 eV (PAW, Γ point, dipole correction) then relaxed it for up to 12 steps, towards 0.12 eV/Å. Atoms tagged 0 stayed where the potentials put them, and those tagged 2 moved as one body. The undoped stacks' and crystalline oxides' values were calculated beforehand in the DFT code, with the same PAW files. A threshold shift is the vacuum step of a blank, which is the same stack with a layer of HfO₂, less this stack's.", "check_against_measurements": "This method missed its check: for six elements, differences between mean shifts were 0.32 V off, where 0.25 was allowed and predicting no change gives 0.44. That supports a large change's direction, and not its size. The other quantities are unchecked. No measured shift was compared for Ca. No measured shift was compared for Sn.", "limits": "There is no silicon channel, gate metal or fixed charge, and the layer was put at the interface by hand. The potentials have no explicit long-range electrostatics. PET-MAD's energies favour large dipoles more than r²SCAN's do, so it probably exaggerates differences between layers. The slab's free faces can set its gap. The melt's height is fixed by an assumed volume for each oxide, which the added thickness mostly repeats.", "note": "This is one small glass. Its step scatters from glass to glass by 0.6 to 1.2 V, depending on the layer, so only the mean of many is a prediction. A state's shares are as the DFT code divides it among the atoms, and another division would give other shares.", "zero_of_the_shifts": "The blank only adds HfO₂ to HfO₂, which should shift nothing, yet its vacuum step lies 0.26 ± 0.05 V from that of the stack with no layer, for an unknown cause. So the zero of these shifts is unsure by about that much, and those from the blank were mostly more negative than the measured ones. This layer's mean shift is negative from the blank and positive from the stack with no layer, so the calculation doesn't show which way it moves a threshold.", "threshold_shift_of_all_cells_V": {"mean": -0.205, "standard_error": 0.081, "cells": 120, "mean_from_the_stack_with_no_layer": 0.043}, "r2SCAN": {"vacuum_step_hafnia_less_silica_eV": -1.378, "slab_gap_eV": 2.592, "highest_filled_state_shares": {"O": 0.95, "Si": 0.01, "Hf": 0.04, "Sn": 0.0, "Ca": 0.0}, "lowest_empty_state_shares": {"O": 0.57, "Si": 0.02, "Hf": 0.02, "Sn": 0.37, "Ca": 0.01}, "threshold_shift_V": 0.088, "largest_force_left_eV_per_angstrom": 0.573, "dopants": {"Ca": {"effective_coordination_number": 5.41, "oxygen_bond_angstrom": 2.372, "share_of_its_oxygens_on_Si": 0.67, "share_of_its_oxygens_on_Hf": 0.42}, "Sn": {"effective_coordination_number": 4.7, "oxygen_bond_angstrom": 2.015, "share_of_its_oxygens_on_Si": 0.5, "share_of_its_oxygens_on_Hf": 0.32}}, "Si_O_Si_bridges": 42, "oxygens_on_one_Si": 13, "O_O_bonds": 0}, "structure_from_the_learned_potentials": {"cell_angstrom": [10.5, 10.5, 29.0], "elements": "O Si O Si O O O Si Si Si Si O O O O O O O Si O O O O O O O O Si Si O O O Si Si Si Si O O O O O Si O Si Si O O Si O O O Si Si Si O O Si O O O O O O O O O O Si Si O O Si O O O Hf Hf O O O O Hf Hf O O Hf O O O Hf Hf O Hf O O O O O O Hf Hf Hf O Hf Hf O O O O O O O O O Hf Hf Hf O O O O Hf Hf O O O Hf O O Hf O Hf Hf O Hf O O O O Hf O O O O Sn O Sn O O Sn Sn O Ca O Sn O O O O O Ca O O O O Sn", "tags": "0001110010001000011100110010001011000011000011100001111111001111101111101221112211222212211111211122221112111111111222212222221111212121221222221111111111111111111111", "positions_angstrom": [[5.39, 8.342, 5.796], [2.246, 3.444, 5.88], [2.34, 6.485, 7.864], [3.572, 9.149, 10.822], [8.812, 5.253, 10.417], [5.052, 3.792, 12.977], [1.194, 2.421, 5.162], [0.856, 8.887, 6.378], [7.761, 4.049, 10.001], [4.861, 2.137, 6.494], [2.404, 6.354, 6.235], [0.125, 1.775, 7.487], [9.633, 9.444, 10.312], [1.341, 10.381, 5.941], [5.27, 7.155, 8.111], [6.27, 3.005, 6.506], [5.158, 4.375, 8.355], [4.231, 3.03, 10.626], [1.971, 1.268, 11.175], [6.477, 1.855, 12.11], [3.773, 2.955, 5.587], [7.704, 4.504, 8.39], [7.3, 6.978, 12.452], [1.271, 5.166, 14.375], [3.962, 6.274, 5.866], [1.108, 8.76, 7.976], [2.49, 8.224, 10.019], [6.443, 4.4, 7.359], [5.823, 9.786, 6.41], [7.312, 9.922, 5.821], [7.399, 0.273, 10.173], [1.628, 7.661, 5.64], [0.769, 1.751, 16.191], [7.8, 1.426, 11.239], [0.986, 2.712, 8.467], [5.941, 8.342, 8.967], [6.418, 5.698, 6.367], [5.719, 9.681, 8.038], [3.655, 8.824, 12.393], [8.983, 3.202, 13.967], [4.353, 1.982, 8.045], [0.433, 1.247, 5.984], [5.031, 0.62, 5.936], [8.786, 10.09, 6.373], [9.952, 10.031, 11.794], [5.04, 8.681, 10.271], [10.013, 7.098, 14.905], [1.553, 7.498, 8.877], [9.752, 8.802, 6.11], [9.444, 0.815, 5.522], [1.853, 4.984, 5.545], [1.117, 6.697, 14.931], [10.401, 5.103, 10.224], [5.606, 3.128, 11.571], [0.895, 0.199, 11.75], [4.572, 8.621, 14.862], [3.645, 7.917, 13.704], [6.431, 2.731, 9.734], [0.121, 3.906, 9.114], [8.699, 10.322, 7.989], [7.518, 8.269, 9.281], [6.543, 4.519, 11.223], [8.858, 0.669, 12.231], [0.504, 6.53, 9.665], [1.578, 1.87, 9.718], [2.088, 3.343, 7.479], [0.499, 4.742, 11.702], [8.324, 9.69, 9.41], [4.922, 2.992, 9.145], [8.587, 2.748, 10.681], [3.255, 0.27, 10.825], [5.295, 6.881, 6.51], [0.719, 9.113, 18.242], [7.86, 0.394, 23.834], [7.531, 9.144, 22.02], [4.756, 5.734, 19.754], [7.366, 0.483, 18.501], [3.785, 4.177, 16.249], [10.3, 0.399, 23.783], [5.003, 9.151, 21.824], [9.922, 8.848, 12.868], [2.517, 4.005, 17.945], [1.169, 3.894, 22.309], [2.608, 3.893, 23.836], [5.05, 7.399, 23.782], [9.005, 5.644, 23.409], [3.226, 2.064, 18.21], [7.859, 3.894, 23.838], [2.282, 2.144, 22.021], [10.1, 2.201, 19.657], [7.533, 7.212, 18.467], [6.126, 5.401, 18.219], [7.45, 3.791, 18.515], [8.909, 0.383, 19.89], [2.609, 0.393, 23.835], [8.452, 9.045, 18.049], [7.892, 8.926, 15.032], [5.817, 9.683, 17.943], [7.532, 2.146, 22.022], [3.754, 5.644, 23.41], [3.755, 9.143, 23.409], [6.419, 3.896, 22.31], [8.689, 5.604, 18.184], [10.141, 5.535, 19.712], [9.9, 9.097, 19.749], [2.281, 9.144, 22.021], [1.282, 2.674, 14.971], [6.186, 7.436, 20.006], [8.915, 7.351, 19.986], [0.89, 3.77, 20.179], [1.144, 5.48, 18.338], [6.217, 7.426, 16.832], [8.894, 3.834, 19.969], [2.071, 7.703, 14.06], [4.67, 2.181, 19.736], [1.168, 0.394, 22.31], [9.005, 2.145, 23.411], [10.3, 3.9, 23.779], [10.254, 2.151, 21.825], [0.909, 7.369, 20.134], [7.86, 7.394, 23.835], [1.169, 7.394, 22.307], [9.005, 9.144, 23.41], [2.609, 7.393, 23.833], [10.253, 9.154, 21.824], [10.253, 5.653, 21.824], [4.734, 9.166, 19.669], [6.397, 5.642, 14.877], [0.948, 0.55, 20.028], [2.095, 7.398, 18.399], [2.282, 5.643, 22.021], [2.23, 0.266, 18.445], [6.419, 7.394, 22.309], [6.197, 0.297, 20.19], [6.418, 0.394, 22.309], [6.118, 3.936, 20.227], [7.532, 5.644, 22.023], [10.3, 7.399, 23.78], [3.287, 9.096, 18.15], [3.754, 2.143, 23.411], [5.004, 2.15, 21.827], [5.049, 3.898, 23.782], [5.05, 0.396, 23.781], [5.003, 5.653, 21.826], [5.2, 5.643, 16.434], [1.478, 7.194, 16.429], [5.968, 5.622, 12.982], [3.612, 7.408, 19.99], [7.019, 0.655, 16.2], [8.583, 7.694, 13.691], [0.323, 3.552, 13.296], [3.678, 6.046, 17.876], [10.18, 9.233, 16.206], [6.117, 2.156, 18.406], [8.183, 2.232, 15.591], [8.666, 2.093, 18.082], [0.777, 2.61, 17.629], [7.297, 3.705, 16.457], [3.668, 0.358, 19.981], [4.167, 6.392, 13.368], [3.171, 3.796, 14.134], [1.946, 2.443, 12.358], [3.623, 4.048, 19.636], [9.81, 1.096, 15.823], [1.632, 0.418, 16.469], [6.138, 9.246, 15.953]]}, "structure_after_r2SCAN": {"cell_angstrom": [10.5, 10.5, 29.0], "elements": "O Si O Si O O O Si Si Si Si O O O O O O O Si O O O O O O O O Si Si O O O Si Si Si Si O O O O O Si O Si Si O O Si O O O Si Si Si O O Si O O O O O O O O O O Si Si O O Si O O O Hf Hf O O O O Hf Hf O O Hf O O O Hf Hf O Hf O O O O O O Hf Hf Hf O Hf Hf O O O O O O O O O Hf Hf Hf O O O O Hf Hf O O O Hf O O Hf O Hf Hf O Hf O O O O Hf O O O O Sn O Sn O O Sn Sn O Ca O Sn O O O O O Ca O O O O Sn", "tags": "0001110010001000011100110010001011000011000011100001111111001111101111101221112211222212211111211122221112111111111222212222221111212121221222221111111111111111111111", "positions_angstrom": [[5.39, 8.342, 5.796], [2.246, 3.444, 5.88], [2.34, 6.485, 7.864], [3.613, 9.157, 10.774], [8.91, 5.188, 10.436], [5.171, 3.854, 12.851], [1.194, 2.421, 5.162], [0.856, 8.887, 6.378], [7.882, 3.995, 9.951], [4.861, 2.137, 6.494], [2.404, 6.354, 6.235], [0.125, 1.775, 7.487], [9.657, 9.364, 10.302], [1.341, 10.381, 5.941], [5.27, 7.155, 8.111], [6.27, 3.005, 6.506], [5.158, 4.375, 8.355], [4.275, 3.022, 10.605], [2.097, 1.206, 11.056], [6.561, 1.85, 12.098], [3.773, 2.955, 5.587], [7.704, 4.504, 8.39], [7.64, 7.011, 12.216], [2.043, 4.721, 14.179], [3.962, 6.274, 5.866], [1.108, 8.76, 7.976], [2.531, 8.228, 9.987], [6.443, 4.4, 7.359], [5.823, 9.786, 6.41], [7.312, 9.922, 5.821], [7.426, 0.201, 10.194], [1.628, 7.661, 5.64], [1.262, 1.135, 16.0], [7.872, 1.35, 11.238], [0.986, 2.712, 8.467], [5.941, 8.342, 8.967], [6.418, 5.698, 6.367], [5.719, 9.681, 8.038], [3.595, 9.065, 12.388], [9.536, 2.928, 14.069], [4.353, 1.982, 8.045], [0.433, 1.247, 5.984], [5.031, 0.62, 5.936], [8.786, 10.09, 6.373], [10.064, 9.973, 11.756], [5.086, 8.655, 10.296], [10.61, 6.479, 14.334], [1.553, 7.498, 8.877], [9.752, 8.802, 6.11], [9.444, 0.815, 5.522], [1.853, 4.984, 5.545], [1.705, 6.234, 14.663], [10.503, 5.052, 10.277], [5.699, 3.114, 11.476], [0.971, 0.194, 11.603], [5.147, 8.459, 14.517], [4.077, 7.9, 13.412], [6.445, 2.658, 9.702], [0.121, 3.906, 9.114], [8.699, 10.322, 7.989], [7.526, 8.241, 9.231], [6.659, 4.479, 11.069], [8.931, 0.572, 12.22], [0.583, 6.502, 9.744], [1.632, 1.917, 9.695], [2.088, 3.343, 7.479], [0.599, 4.595, 11.726], [8.35, 9.641, 9.4], [4.947, 2.977, 9.128], [8.641, 2.65, 10.608], [3.358, 0.268, 10.605], [5.295, 6.881, 6.51], [1.223, 8.586, 17.976], [8.396, -0.21, 23.557], [8.068, 8.54, 21.743], [5.22, 5.171, 19.49], [7.86, -0.083, 18.192], [4.495, 3.52, 16.038], [10.837, -0.205, 23.506], [5.54, 8.547, 21.547], [10.228, 8.806, 12.837], [3.105, 3.452, 17.684], [1.706, 3.29, 22.032], [3.146, 3.289, 23.559], [5.587, 6.795, 23.505], [9.542, 5.04, 23.132], [3.784, 1.48, 17.903], [8.396, 3.29, 23.561], [2.819, 1.54, 21.744], [10.669, 1.618, 19.392], [8.038, 6.645, 18.22], [6.634, 4.846, 18.032], [7.927, 3.241, 18.348], [9.44, -0.113, 19.52], [3.146, -0.211, 23.558], [8.945, 8.479, 17.836], [8.524, 8.234, 15.024], [6.34, 9.09, 17.667], [8.068, 1.542, 21.745], [4.291, 5.04, 23.133], [4.292, 8.539, 23.132], [6.956, 3.292, 22.033], [9.172, 5.0, 17.931], [10.66, 4.951, 19.428], [10.41, 8.548, 19.464], [2.818, 8.54, 21.744], [1.761, 2.326, 15.033], [6.698, 6.857, 19.75], [9.45, 6.764, 19.706], [1.434, 3.189, 19.916], [1.617, 4.839, 18.02], [6.675, 6.778, 16.585], [9.424, 3.213, 19.706], [2.665, 7.344, 13.985], [5.173, 1.575, 19.473], [1.705, -0.21, 22.033], [9.542, 1.541, 23.134], [10.837, 3.296, 23.502], [10.791, 1.548, 21.548], [1.434, 6.754, 19.827], [8.397, 6.79, 23.558], [1.706, 6.791, 22.03], [9.542, 8.54, 23.133], [3.146, 6.789, 23.556], [10.79, 8.55, 21.546], [10.79, 5.049, 21.547], [5.243, 8.581, 19.397], [6.977, 5.353, 14.444], [1.476, -0.073, 19.806], [2.616, 6.791, 18.119], [2.818, 5.039, 21.744], [2.731, -0.303, 18.164], [6.956, 6.79, 22.032], [6.722, -0.312, 19.904], [6.955, -0.21, 22.032], [6.64, 3.33, 19.976], [8.069, 5.04, 21.746], [10.837, 6.796, 23.503], [3.788, 8.505, 17.871], [4.291, 1.54, 23.134], [5.541, 1.546, 21.55], [5.586, 3.294, 23.505], [5.587, -0.208, 23.504], [5.54, 5.049, 21.548], [6.08, 4.757, 16.094], [1.807, 6.693, 16.208], [6.258, 5.654, 12.682], [4.121, 6.844, 19.73], [7.527, 0.109, 15.941], [9.106, 7.308, 13.397], [0.814, 3.357, 13.315], [4.11, 5.36, 17.661], [10.761, 8.673, 15.892], [6.628, 1.58, 18.159], [8.704, 1.746, 15.514], [9.106, 1.636, 17.627], [1.276, 1.765, 17.553], [7.526, 3.25, 16.204], [4.17, -0.234, 19.695], [4.677, 6.703, 12.512], [3.774, 2.717, 14.102], [2.256, 2.25, 12.33], [4.151, 3.436, 19.398], [10.328, 0.521, 15.52], [2.194, -0.175, 16.126], [6.708, 8.626, 15.726]]}, "run_times": ["melt and quench of 2 cells with the learned potential PET-MAD, 64 runs (166 atoms): 2,030 to 5,473 s each on 4 vCPUs (AMD EPYC, Intel Xeon).", "r²SCAN relaxation, 126 runs (166 atoms): 122 to 878 s each on 16 vCPUs (AMD EPYC, Intel Xeon).", "HSE06 single point, 4 runs (166 atoms): 543 to 712 s each on 16 vCPUs (AMD EPYC, Intel Xeon)."]}